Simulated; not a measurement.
{"formula": "TiSi2", "space_group": "Fddd", "property": "the elastic constants, and the bulk, shear and Young's moduli, in HSE06", "method": {"name": "small strains in HSE06, starting from the crystal as relaxed in HSE06", "program": "dft", "run_in": "HSE06", "as_run": ["There are no elastic constants in HSE06. No k-mesh that a hybrid can take was found to suit all the strained cells."], "in_general": "The crystal is relaxed in HSE06, with D3 dispersion if its ground state is in HSE06+D3 or has layers, chains or molecules, and strained slightly along each independent direction, in its magnetic order. Each cell's atoms are relaxed on a coarse k-mesh, and r²SCAN's change of stress on a fine one corrects for that, except in magnetic, correlated or nearly gapless insulators. The moduli are Hill's means at 0 K. The DFT code relaxes the crystal and each strained cell's atoms, and gives the stresses. Our own scripts combine them and fit the constants."}, "structure": {"origin_choice": 2, "cell": {"a": 4.777, "b": 8.227, "c": 8.471}, "sites": [["Ti", "8a", 0.125, 0.125, 0.125], ["Si", "16f", 0.125, 0.4608, 0.125]], "relaxed_in": "HSE06", "starting_structure": "a measured one from the Crystallography Open Database"}, "values": {"bulk_modulus_in_HSE06_in_GPa": null, "shear_modulus_in_HSE06_in_GPa": null, "Young's_modulus_in_HSE06_in_GPa": null}, "notes_on_the_results": {"notes": ["There are no elastic constants in HSE06. No k-mesh that a hybrid can take was found to suit all the strained cells."]}, "run_times": {"this_calculation": ["r²SCAN relaxation in a fixed cell for the elastic constants, 7 runs (6 atoms, 14×14×14 k-mesh): from 11 s (3 steps) to 88 s (5 steps) on 16 vCPUs, summing to 6.1 min."]}}